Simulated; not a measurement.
{"material": "amorphous Si₈₄Sr₁₆ oxynitride with 57% N", "family": "silicate glasses and oxynitrides", "design": {"base": "Si", "second": "Sr", "second_percent": 16, "third": null, "third_percent": 0, "fourth": null, "fourth_percent": 0, "nitrogen": 57}, "nominal_atomic_percent": {"N": 33.56, "O": 25.32, "Si": 34.54, "Sr": 6.58}, "method": "One cell of this glass, which learned potentials quenched from the melt and DFT then relaxed. One cell's values scatter about the glass's. Springs kept the hot anions from pairing. So fast a quench leaves more disorder than a real glass has, and the composition may really crystallise or unmix. VASP then calculated the cells in r²SCAN+rVV10 at one k-point, without spin. A cell counts as relaxed if no force is over 0.15 eV/Å. A learned potential proposes how the ions follow a strain or a field, and directions in which it slides are pinned. That can leave one cell's modulus a fifth too high. The moduli are Voigt's averages, an upper bound. Neighbours are counted within 1.32 times the cation's usual distance to its three nearest anions, and their means are over the cations. The mean bond length averages each kind of bond's median. The formation energy is from the elements' crystals and molecules, whose runs had their own cutoff and k-meshes, with no correction. The electrons' responses are plain r²SCAN's. The spectrum is of independent electrons on a finer mesh, with the empty bands raised by HSE06's shift. Tauc's line is fitted where α is 30,000 to 200,000 per cm, and no gap is given where it ends well below the cells' lowest transitions. The index is at 633 nm, from ε∞ in a finite field, with that spectrum's dispersion.", "check_against_measurements": {"summary": "Against measurements on dense films and bulk glasses of oxides and oxynitrides, this method's mean error, and its root-mean-square error in a change, were: density 1% low and 5% (45 cases); Young's modulus 18% low and 21% (29 cases); index 1% high and 3% (34 cases); dielectric constant κ 3% low and 37% (76 cases); Tauc gap 13% low and 23% (31 cases, and 1 with no value). Over amorphous materials of all sorts, they were 1% high and 2% for 50 bond lengths, and 1% high and 13% for 53 coordination numbers. No formation energy or thermal conductivity was compared.", "properties": {"density": {"bar": "met", "least_change_taken_as_resolved": "12%"}, "Young's modulus": {"bar": "missed, with an error in a change of 21% (23% among films), against a bar of 11% and 64% for predicting no change", "least_change_taken_as_resolved": "26%"}, "refractive index": {"bar": "missed, with an error in a change of 4.1% among films, against a bar of 3.5% and 19% for predicting no change", "least_change_taken_as_resolved": "7%"}, "dielectric constant κ": {"bar": "missed, with an error in a change of 37% (45% among films), against a bar of 15% and 90% for predicting no change", "least_change_taken_as_resolved": "57%"}, "Tauc gap": {"bar": "missed, with an error in a change of 23%, against a bar of 9% and 39% for predicting no change", "least_change_taken_as_resolved": "26%"}, "mean bond length": {"bar": "missed, with an error in a change of 2.7% among films, against a bar of 2% and 22% for predicting no change", "least_change_taken_as_resolved": "4%"}, "mean coordination number": {"bar": "missed, with an error in a change of 13% (15% among films), against a bar of 10% and 69% for predicting no change", "least_change_taken_as_resolved": "17%"}}}, "atoms_in_the_cell": {"N": 34, "O": 26, "Si": 35, "Sr": 7}, "density_g_per_cm3": 3.222, "youngs_modulus_gpa": 165.768, "mean_coordination": 4.452, "mean_bond_length_angstrom": 1.971, "formation_energy_ev_per_atom": -1.913, "static_dielectric_constant": 9.206, "refractive_index": 1.849, "tauc_gap_ev": 4.316, "bulk_modulus_gpa": 106.758, "shear_modulus_gpa": 66.777, "electronic_dielectric_constant": 3.331, "hse06_gap_between_levels_at_gamma_ev": 3.462, "failures": [], "structure_from_the_learned_potential": {"cubic_cell_side_angstrom": 10.875, "positions_angstrom": {"N": [[3.414, 4.511, 8.983], [0.324, 7.811, 3.557], [7.886, 8.888, 8.072], [6.375, 5.839, 8.229], [3.764, 6.861, 7.394], [0.418, 6.127, 5.903], [9.124, 8.943, 2.139], [0.716, 0.07, 2.784], [2.692, 4.868, 0.856], [7.531, 3.751, 8.669], [6.202, 7.52, 6.201], [9.235, 6.321, 7.982], [9.872, 3.693, 1.878], [9.663, 0.219, 4.845], [2.497, 9.043, 9.396], [5.433, 6.706, 3.658], [9.201, 6.253, 2.02], [9.445, 4.493, 4.175], [1.286, 6.558, 8.591], [10.763, 1.635, 0.542], [2.688, 9.085, 2.671], [7.846, 5.302, 10.789], [9.642, 1.775, 8.8], [8.963, 7.879, 10.504], [7.019, 4.294, 2.528], [1.162, 4.888, 3.301], [6.62, 6.925, 1.288], [2.241, 0.37, 0.489], [0.628, 9.026, 0.731], [0.023, 4.24, 8.284], [5.397, 4.659, 10.845], [5.031, 9.021, 1.463], [6.678, 8.788, 3.688], [1.368, 1.922, 7.467]], "O": [[3.808, 4.372, 3.353], [0.303, 2.348, 4.032], [4.357, 0.113, 9.841], [6.843, 1.22, 9.028], [1.42, 8.818, 6.811], [3.341, 10.829, 7.348], [1.636, 0.346, 5.253], [5.188, 9.183, 8.277], [9.818, 2.859, 6.365], [9.263, 10.484, 10.655], [3.735, 1.983, 5.89], [2.05, 2.557, 2.115], [6.914, 0.523, 3.892], [4.908, 5.154, 5.706], [2.807, 6.546, 4.435], [8.198, 2.313, 0.09], [4.586, 10.432, 3.978], [10.527, 8.566, 8.556], [6.245, 10.117, 6.077], [0.601, 10.773, 9.399], [3.908, 2.512, 10.655], [8.751, 1.35, 2.489], [7.817, 4.702, 6.176], [7.862, 2.436, 4.819], [4.439, 0.688, 1.708], [8.48, 7.222, 4.431]], "Si": [[2.433, 4.18, 2.364], [6.48, 8.92, 7.217], [1.257, 8.258, 8.27], [3.788, 9.973, 8.636], [1.019, 9.216, 2.52], [5.268, 6.271, 6.975], [8.054, 2.24, 9.285], [6.535, 5.15, 1.185], [10.274, 0.776, 9.989], [9.309, 2.224, 1.271], [0.044, 5.695, 7.481], [3.767, 0.99, 0.243], [3.738, 4.181, 10.587], [7.944, 5.194, 7.707], [9.033, 7.875, 8.762], [9.738, 9.11, 0.624], [6.134, 10.139, 4.452], [1.199, 1.209, 1.582], [1.109, 6.3, 4.413], [6.807, 7.377, 4.616], [5.875, 7.94, 2.404], [1.512, 9.999, 10.476], [9.484, 7.603, 3.055], [10.795, 2.677, 7.696], [6.628, 4.874, 9.652], [8.789, 3.625, 5.443], [4.06, 10.028, 2.408], [0.312, 0.728, 4.33], [8.653, 4.717, 2.659], [8.458, 1.057, 4.063], [4.222, 5.694, 4.296], [2.42, 1.207, 6.47], [2.82, 5.855, 8.271], [10.761, 3.767, 3.397], [8.222, 6.78, 0.681]], "Sr": [[6.802, 10.034, 10.328], [10.829, 4.853, 10.626], [5.366, 2.513, 3.997], [4.845, 2.398, 8.036], [3.149, 7.447, 0.683], [3.203, 8.835, 5.394], [9.994, 8.864, 5.995]]}}, "structure_relaxed_by_dft": {"cubic_cell_side_angstrom": 10.864, "positions_angstrom": {"N": [[3.401, 4.507, 8.964], [0.332, 7.798, 3.565], [7.89, 8.902, 8.067], [6.356, 5.84, 8.234], [3.745, 6.869, 7.382], [0.433, 6.104, 5.913], [9.133, 8.953, 2.153], [0.716, 0.07, 2.784], [2.676, 4.863, 0.853], [7.531, 3.752, 8.658], [6.2, 7.508, 6.202], [9.217, 6.32, 7.966], [9.875, 3.709, 1.873], [9.653, 0.228, 4.843], [2.502, 9.025, 9.384], [5.43, 6.683, 3.657], [9.172, 6.257, 2.033], [9.429, 4.479, 4.177], [1.274, 6.552, 8.585], [10.763, 1.635, 0.545], [2.688, 9.077, 2.685], [7.834, 5.283, 10.793], [9.636, 1.764, 8.784], [8.952, 7.868, 10.5], [7.01, 4.278, 2.53], [1.166, 4.88, 3.31], [6.6, 6.912, 1.28], [2.253, 0.351, 0.502], [0.632, 9.004, 0.732], [0.036, 4.232, 8.3], [5.388, 4.634, 10.835], [5.012, 9.008, 1.453], [6.659, 8.769, 3.678], [1.359, 1.915, 7.438]], "O": [[3.805, 4.362, 3.349], [0.326, 2.352, 4.043], [4.357, 0.108, 9.826], [6.83, 1.223, 9.011], [1.419, 8.821, 6.806], [3.341, 10.812, 7.336], [1.638, 0.317, 5.242], [5.194, 9.171, 8.263], [9.786, 2.881, 6.381], [9.258, 10.47, 10.64], [3.739, 1.964, 5.863], [2.067, 2.545, 2.125], [6.911, 0.518, 3.853], [4.893, 5.148, 5.719], [2.808, 6.537, 4.432], [8.199, 2.312, 0.081], [4.586, 10.437, 3.967], [10.518, 8.554, 8.555], [6.27, 10.104, 6.059], [0.62, 10.773, 9.393], [3.89, 2.506, 10.62], [8.753, 1.374, 2.487], [7.778, 4.712, 6.156], [7.831, 2.429, 4.824], [4.453, 0.701, 1.702], [8.479, 7.239, 4.443]], "Si": [[2.428, 4.174, 2.367], [6.486, 8.91, 7.204], [1.26, 8.25, 8.266], [3.788, 9.955, 8.625], [1.021, 9.204, 2.526], [5.254, 6.27, 6.977], [8.051, 2.238, 9.264], [6.517, 5.131, 1.189], [10.272, 0.777, 9.98], [9.315, 2.242, 1.262], [0.034, 5.685, 7.492], [3.767, 0.989, 0.238], [3.728, 4.178, 10.568], [7.921, 5.193, 7.691], [9.021, 7.868, 8.755], [9.731, 9.1, 0.627], [6.135, 10.13, 4.433], [1.207, 1.202, 1.584], [1.112, 6.29, 4.416], [6.8, 7.363, 4.616], [5.856, 7.923, 2.395], [1.52, 9.981, 10.467], [9.477, 7.602, 3.064], [10.785, 2.676, 7.695], [6.625, 4.866, 9.647], [8.758, 3.626, 5.442], [4.052, 10.026, 2.402], [0.313, 0.727, 4.324], [8.638, 4.709, 2.663], [8.448, 1.062, 4.056], [4.221, 5.682, 4.298], [2.418, 1.19, 6.451], [2.803, 5.847, 8.246], [10.753, 3.762, 3.405], [8.207, 6.767, 0.684]], "Sr": [[6.791, 10.028, 10.298], [10.86, 4.898, 10.629], [5.333, 2.47, 3.941], [4.824, 2.402, 8.013], [3.132, 7.426, 0.692], [3.184, 8.849, 5.375], [9.99, 8.895, 6.01]]}}, "run_times": ["melt and quench on the learned potential PET-MAD-S 1.6 (with VASP's single points, to correct its pressure), 6 runs (100 to 102 atoms): 5,305 to 8,154 s each on 4 vCPUs (AMD EPYC).", "r²SCAN+rVV10 relaxation in VASP, 6 runs (100 to 102 atoms): 399 to 1,129 s each on 16 vCPUs (AMD EPYC).", "r²SCAN response to a field in VASP, 4 runs (100 to 102 atoms): 742 to 1,281 s each on 16 vCPUs (AMD EPYC, Intel Xeon).", "r²SCAN+rVV10 force constants in VASP, 4 runs (100 to 102 atoms): 512 to 642 s each on 16 vCPUs (AMD EPYC, Intel Xeon).", "r²SCAN+rVV10 elastic constants in VASP, 6 runs (100 to 102 atoms): 845 to 1,107 s each on 16 vCPUs (AMD EPYC, Intel Xeon).", "HSE06 levels in VASP, 4 runs (100 to 102 atoms): 105 to 164 s each on 16 vCPUs (AMD EPYC, Intel Xeon).", "r²SCAN optical spectrum in VASP, 4 runs (100 to 102 atoms): 465 to 1,091 s each on 16 vCPUs (AMD EPYC, Intel Xeon)."]}